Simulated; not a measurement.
{"formula": "Zn2SnSiP4", "space_group": "I-4", "property": "point defect", "of": {"defect": "interstitial H"}, "method": {"name": "r²SCAN supercell at one k-point, searched from several starting structures in PBEsol, corrected for its size, and set against HSE06's band edges", "program": "VASP 6.6.1, with our DFT code for the band edges and the permittivity, and pydefect 0.10.1 for the correction", "known_error": "Hydrogen's levels were 0.07 eV from measured ones on average in eight semiconductors; formation energies were 0.5 eV off for Schottky and Frenkel pairs, nearly all in halides, and a like calculation of neutral oxygen vacancies was 0.8 eV off."}, "notes": ["Charges from +1 to −1 were calculated, in a supercell of 48 atoms whose images lie 10.3 Å apart. There, at one mean-value k-point, away from Γ, VASP relaxed ten defect structures with PBEsol, and then, with r²SCAN, the best at each charge that the defect held. A relaxation stops, often at its first step in the second functional, once it is predicted to gain under 4 meV more in the first or 8 meV in the second, and that gain is counted. One that runs out of steps may have up to 50 meV left. The size correction (after Kumagai and Oba) uses a static permittivity of 12.1.", "H₂ is taken as no richer than at 1000 K and 1 bar, and all else is at 0 K.", "Only its likeliest places were calculated, so a lower one may have been missed. Only the nearest neighbours are listed, so longer bonds may be left out.", "The remaining notes are on the crystal's structure and ground state.", "The gap in r²SCAN is typically 20 to 30% too narrow, by our tests."], "values": {"host_band_gap_eV": 1.95, "stable_charges": [1, -1], "transition_levels": [{"charges": "+1/-1", "above_valence_band_eV": 1.28, "below_conduction_band_eV": 0.67}], "formation_energy_with_fermi_level_at_valence_band_top_eV": {"+1": 0.66, "-1": 3.21}, "formation_energy_with_fermi_level_in_mid_gap_eV": 1.63, "growth_for_these_energies": {"favours_the_defect": "most", "chemical_potentials_from_elements_at_0_K_eV": {"H": -0.71}, "in_equilibrium_with": ["H₂ gas at 1000 K and 1 bar"]}}, "structure": {"cell": {"a": 5.512, "c": 10.9}, "sites": [["Zn", "2a", 0, 0, 0], ["Zn", "2c", 0, 0.5, 0.25], ["Sn", "2b", 0, 0, 0.5], ["Si", "2d", 0, 0.5, 0.75], ["P", "8g", 0.2284, 0.2482, 0.8667]], "relaxed_in": "r²SCAN", "starting_structure": "a calculated one from the Open Quantum Materials Database"}, "ground_state": {"method": "r²SCAN", "program": "our DFT code", "energy_above_hull_meV_per_atom": 9, "magnetic_order": "none"}, "notes_on_the_results": {"notes": ["Aligned by the mean electrostatic potential, HSE06's valence-band top lies 0.30 eV below r²SCAN's, and its conduction-band bottom 0.17 eV above r²SCAN's, whose gap is 1.48 eV with the supercell's settings. These values leave out spin–orbit coupling, which narrows the ground state's gap by 0.02 eV. Unless it is said below, a deep level stays put while those edges move, so its depth changes by that edge's shift.", "The level (+1/−1) takes more than one electron at once (negative U), and there the charge 0 lies 0.63 eV higher by a hydrogen-like estimate.", "At a charge of +1, it has 1 P at 1.42 Å. At a charge of −1, it has 1 Si at 1.56 Å."]}, "run_times": {"this_property": ["Our DFT code, r²SCAN single point (8 atoms, 4×4×4 k-mesh): 6 s on 4 vCPUs (Intel Xeon 6975P-C).", "Our DFT code, HSE06 single point with band energies (8 atoms, 5×5×5 k-mesh, bands at 6 k-points): 51 s on 16 vCPUs (AMD EPYC).", "Our DFT code, r²SCAN single point with band energies (8 atoms, 128 k-points, bands at 4 k-points): 5 s on 4 vCPUs (Intel Xeon 6975P-C).", "Our DFT code, r²SCAN DFPT Γ-point phonons, permittivity and Born charges with their ground state (8 atoms, 5×5×5 k-mesh, further k-points of its own for the field's response): 18 s on 16 vCPUs (AMD EPYC).", "pydefect, finite-size charge corrections, 10 runs: 2 s each on 4 vCPUs, summing to 20 s.", "Its runs, timed or not, include those on the perfect crystal, and any on an element, but not those behind its hull of competing phases."]}}